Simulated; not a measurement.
{"series": "Selective deposition: a layer of Si(nBu)(OH)₃ [butyltrihydroxysilane] on each surface", "what_changes": "the surface", "about": "These values are gathered from the members' own records, and the series may have further members that aren't given here. A pair of members is compared in the methods that have both. The methods disagree on it if two put it in opposite orders, each by more than any stated margin, and it's otherwise too close to tell if one is within that margin. Signs are counted likewise. A percentage is null where the mean size is within the margin. Agreement between methods doesn't show that they're right.", "quantities": [{"quantity": "the energy of adding the first molecule, in eV", "methods_and_checks": [{"for": ["amorphous Al₂O₃ with 7.2 OH per nm²", "amorphous HfO₂ with 6.7 OH per nm²", "amorphous SiO₂ with 4.1 OH per nm²", "amorphous Si₃N₄ with 4.3 NH₂ and 4.3 NH per nm²", "methylated amorphous SiO₂ (a model of SiOCH), with 2.8 Si–CH₃ and 1.4 OH per nm²"], "about": "Plane-wave PAW DFT on slabs in the DFT code, with no zero-point terms. Learned potentials proposed the packings, r²SCAN+rVV10 relaxed them, and any other method is a single point on those. Each energy is that of its own equation, and the full layer is by our own criterion. A lower packing may exist. This method's transition states missed our check against measurements: r²SCAN+rVV10 put 18 of 19, mostly of small molecules on silicon and metals, lower against the gas than experiments do, and was off by 0.38 eV on average (76% of their mean size, or 3.7 decades in a rate at 250 °C), and rev-vdW-DF2 by 0.30 eV (59%). A second check judged r²SCAN+rVV10's mean errors by pass marks that we fixed beforehand. Its measurements are mostly of small molecules, and its desorptions mostly of weakly bound ones, near 200 K. The 55 free-energy barriers to desorption from metals were 22% off, mostly too high, which passes, but is no better than guessing one value for all (rev-vdW-DF2 was 30% off, mostly too low, and misses). Without Au and Ag r²SCAN+rVV10's error is 32%, which would miss. The 31 on bare oxides and graphite were 18% off, which passes (rev-vdW-DF2 was 29% off, and misses). The 20 prefactors of desorption were 1.5 decades off, mostly too high, which only just passes, but is no better than guessing one value for all. The 16 free-energy barriers to a first reaction on metals were 26% off, mostly too low, which misses (rev-vdW-DF2 was 26% off, mostly too low, and misses). The 14 free-energy barriers to a layer's decomposition on metals were 51% off, mostly too high, which misses, and is no better than guessing one value for all (rev-vdW-DF2 was 50% off, and misses). The worst was four times too high, in a perfect layer that left its fragments no free site, and 3 more layers gave no value. The 10 chances that a precursor reacts at a collision were 4.2 decades off, too high in 8, which misses, and is no better than guessing one value for all (rev-vdW-DF2 was 4.0 decades off, too high in 8, and misses). About half of those references are our estimates from the dose that saturates a face, whereas the calculation is for its best site. The 12 chances that H₂ or CH₄ reacts at a collision with a metal were 1.6 decades off, too high in 12, which passes (rev-vdW-DF2 was 1.0 decades off, too high in 10, and passes). The 43 full layers' densities were 27% off, which misses. On metals the outcome was right for 42 of 43 molecules that react on heating, and 18 of 27 that leave whole, which misses. Another 5 of its slowest cases hadn't ended. No rate was checked for a precursor of Mo, Ru or Hf, on a native oxide, or for any precursor on a layer. These are calculated steps on ideal slabs, and no forecast of whether or where a film grows, even where the methods agree. A rule that we built on such steps called 22 of 50 published cases of selective deposition rightly (44%), where always saying “no selectivity” gets 25."}, {"for": ["bare Cu(111)", "bare Mo(110)", "bare Ru(0001)", "bare TiN(100)", "bare W(110)"], "about": "Plane-wave PAW DFT on slabs in the DFT code, with no zero-point terms. Learned potentials proposed the packings, r²SCAN+rVV10 relaxed them, and any other method is a single point on those. Each energy is that of its own equation, and the full layer is by our own criterion. A lower packing may exist. This method's transition states missed our check against measurements: r²SCAN+rVV10 put 18 of 19, mostly of small molecules on silicon and metals, lower against the gas than experiments do, and was off by 0.38 eV on average (76% of their mean size, or 3.7 decades in a rate at 250 °C), and rev-vdW-DF2 by 0.30 eV (59%). A second check judged r²SCAN+rVV10's mean errors by pass marks that we fixed beforehand. Its measurements are mostly of small molecules, and its desorptions mostly of weakly bound ones, near 200 K. The 55 free-energy barriers to desorption from metals were 22% off, mostly too high, which passes, but is no better than guessing one value for all (rev-vdW-DF2 was 30% off, mostly too low, and misses). Without Au and Ag r²SCAN+rVV10's error is 32%, which would miss. The 31 on bare oxides and graphite were 18% off, which passes (rev-vdW-DF2 was 29% off, and misses). The 20 prefactors of desorption were 1.5 decades off, mostly too high, which only just passes, but is no better than guessing one value for all. The 16 free-energy barriers to a first reaction on metals were 26% off, mostly too low, which misses (rev-vdW-DF2 was 26% off, mostly too low, and misses). The 14 free-energy barriers to a layer's decomposition on metals were 51% off, mostly too high, which misses, and is no better than guessing one value for all (rev-vdW-DF2 was 50% off, and misses). The worst was four times too high, in a perfect layer that left its fragments no free site, and 3 more layers gave no value. The 10 chances that a precursor reacts at a collision were 4.2 decades off, too high in 8, which misses, and is no better than guessing one value for all (rev-vdW-DF2 was 4.0 decades off, too high in 8, and misses). About half of those references are our estimates from the dose that saturates a face, whereas the calculation is for its best site. The 12 chances that H₂ or CH₄ reacts at a collision with a metal were 1.6 decades off, too high in 12, which passes (rev-vdW-DF2 was 1.0 decades off, too high in 10, and passes). The 43 full layers' densities were 27% off, which misses. On metals the outcome was right for 42 of 43 molecules that react on heating, and 18 of 27 that leave whole, which misses. Another 5 of its slowest cases hadn't ended. No rate was checked for a precursor of Mo, Ru or Hf, on a native oxide, or for any precursor on a layer. The agreement is also counted without RPBE, for lack of a dispersion term. These are calculated steps on ideal slabs, and no forecast of whether or where a film grows, even where the methods agree. A rule that we built on such steps called 22 of 50 published cases of selective deposition rightly (44%), where always saying “no selectivity” gets 25."}], "members": [{"member": "amorphous Al₂O₃ with 7.2 OH per nm²", "note": "Si(nBu)(OH)₃ + H* → SiC₄H₁₁O₂* + H₂O, up to 3.6 per nm². Its own record lists a doubt.", "r²SCAN+rVV10": -1.3, "rev-vdW-DF2": -1.07, "optB88-vdW": -1.26, "HSE06-D3(BJ)": -1.36, "ωB97M-V": -1.38}, {"member": "amorphous HfO₂ with 6.7 OH per nm²", "note": "Si(nBu)(OH)₃ + OH* → SiC₄H₁₁O₃* + H₂O, up to 4.2 per nm². Its own record lists a doubt.", "r²SCAN+rVV10": -1.54, "rev-vdW-DF2": -1.24, "optB88-vdW": -1.45, "HSE06-D3(BJ)": -1.77, "ωB97M-V": -1.5}, {"member": "amorphous SiO₂ with 4.1 OH per nm²", "note": "Si(nBu)(OH)₃ + H* → SiC₄H₁₁O₂* + H₂O, up to 2.8 per nm².", "r²SCAN+rVV10": -1.05, "rev-vdW-DF2": -0.99, "optB88-vdW": -1.16, "HSE06-D3(BJ)": -1.14, "ωB97M-V": -1.03}, {"member": "amorphous Si₃N₄ with 4.3 NH₂ and 4.3 NH per nm²", "note": "Si(nBu)(OH)₃ + NH₂* → SiC₄H₁₁O₃* + NH₃, up to 3.4 per nm².", "r²SCAN+rVV10": -1.64, "rev-vdW-DF2": -1.54, "optB88-vdW": -1.74, "HSE06-D3(BJ)": -1.75, "ωB97M-V": -1.65}, {"member": "bare Cu(111)", "note": "Si(nBu)(OH)₃ → SiC₄H₁₁O₃* + ½ H₂ (scission of its O–H bond), up to 5.4 per nm².", "r²SCAN+rVV10": -1.2, "rev-vdW-DF2": -0.73, "optB88-vdW": -0.9, "RPBE": 0.8}, {"member": "bare Mo(110)", "note": "Si(nBu)(OH)₃ → SiC₄H₁₁O₃* + ½ H₂ (scission of its O–H bond), up to 5.2 per nm². Its own record lists a doubt.", "r²SCAN+rVV10": -2.73, "rev-vdW-DF2": -2.45, "optB88-vdW": -2.58, "RPBE": -0.76}, {"member": "bare Ru(0001)", "note": "Si(nBu)(OH)₃ → SiC₄H₁₁O₃* + ½ H₂ (scission of its O–H bond), up to 5.1 per nm².", "r²SCAN+rVV10": -1.85, "rev-vdW-DF2": -1.52, "optB88-vdW": -1.66, "RPBE": 0.15}, {"member": "bare TiN(100)", "note": "Si(nBu)(OH)₃ → SiC₄H₁₁O₃* + ½ H₂ (scission of its O–H bond at the face's N), up to 5.6 per nm². Its own record lists a doubt.", "r²SCAN+rVV10": -2.64, "rev-vdW-DF2": -2.26, "optB88-vdW": -2.54, "RPBE": -0.82}, {"member": "bare W(110)", "note": "Si(nBu)(OH)₃ → SiC₄H₁₁O₃* + ½ H₂ (scission of its O–H bond), up to 5.4 per nm². Its own record lists a doubt.", "r²SCAN+rVV10": -2.56, "rev-vdW-DF2": -2.29, "optB88-vdW": -2.44, "RPBE": -0.76}, {"member": "methylated amorphous SiO₂ (a model of SiOCH), with 2.8 Si–CH₃ and 1.4 OH per nm²", "note": "Si(nBu)(OH)₃ → SiC₄H₁₁O₃* + H*, up to 2.8 per nm². Each opens a bond of the face's.", "r²SCAN+rVV10": -1.63, "rev-vdW-DF2": -1.54, "optB88-vdW": -1.84, "HSE06-D3(BJ)": -1.67, "ωB97M-V": -1.65}], "agreement": {"margin": 0.03, "all methods but RPBE": {"on_each_member's_sign": {"agree": 10, "disagree": 0}, "on_each_pair's_order": {"agree": 38, "disagree": 5, "too_close_to_tell": 2}}, "all methods": {"on_each_member's_sign": {"agree": 8, "disagree": 2}, "on_each_pair's_order": {"agree": 36, "disagree": 6, "too_close_to_tell": 3}}, "rev-vdW-DF2 against r²SCAN+rVV10": {"on_each_member's_sign": {"agree": 10, "disagree": 0}, "on_each_pair's_order": {"agree": 40, "disagree": 1, "too_close_to_tell": 4}, "mean_difference": 0.251, "mean_absolute_difference_as_percent_of_the_mean_size": 13.8, "mean_absolute_difference_in_changes_between_members_as_percent_of_their_mean_size": 21.9}, "optB88-vdW against r²SCAN+rVV10": {"on_each_member's_sign": {"agree": 10, "disagree": 0}, "on_each_pair's_order": {"agree": 41, "disagree": 3, "too_close_to_tell": 1}, "mean_difference": 0.057, "mean_absolute_difference_as_percent_of_the_mean_size": 7.8, "mean_absolute_difference_in_changes_between_members_as_percent_of_their_mean_size": 25.2}, "HSE06-D3(BJ) against r²SCAN+rVV10": {"on_each_member's_sign": {"agree": 5, "disagree": 0}, "on_each_pair's_order": {"agree": 7, "disagree": 1, "too_close_to_tell": 2}, "mean_difference": -0.106, "mean_absolute_difference_as_percent_of_the_mean_size": 7.4, "mean_absolute_difference_in_changes_between_members_as_percent_of_their_mean_size": 28.5}, "ωB97M-V against r²SCAN+rVV10": {"on_each_member's_sign": {"agree": 5, "disagree": 0}, "on_each_pair's_order": {"agree": 9, "disagree": 0, "too_close_to_tell": 1}, "mean_difference": -0.01, "mean_absolute_difference_as_percent_of_the_mean_size": 2.4, "mean_absolute_difference_in_changes_between_members_as_percent_of_their_mean_size": 18.5}, "RPBE against r²SCAN+rVV10": {"on_each_member's_sign": {"agree": 3, "disagree": 2}, "on_each_pair's_order": {"agree": 8, "disagree": 1, "too_close_to_tell": 1}, "mean_difference": 1.92, "mean_absolute_difference_as_percent_of_the_mean_size": 87.3, "mean_absolute_difference_in_changes_between_members_as_percent_of_their_mean_size": 15.1}}}, {"quantity": "the mean energy of adding a molecule, up to the full layer, in eV", "methods_and_checks": [{"for": ["amorphous Al₂O₃ with 7.2 OH per nm²", "amorphous HfO₂ with 6.7 OH per nm²", "amorphous SiO₂ with 4.1 OH per nm²", "amorphous Si₃N₄ with 4.3 NH₂ and 4.3 NH per nm²", "methylated amorphous SiO₂ (a model of SiOCH), with 2.8 Si–CH₃ and 1.4 OH per nm²"], "about": "Plane-wave PAW DFT on slabs in the DFT code, with no zero-point terms. Learned potentials proposed the packings, r²SCAN+rVV10 relaxed them, and any other method is a single point on those. Each energy is that of its own equation, and the full layer is by our own criterion. A lower packing may exist. This method's transition states missed our check against measurements: r²SCAN+rVV10 put 18 of 19, mostly of small molecules on silicon and metals, lower against the gas than experiments do, and was off by 0.38 eV on average (76% of their mean size, or 3.7 decades in a rate at 250 °C), and rev-vdW-DF2 by 0.30 eV (59%). A second check judged r²SCAN+rVV10's mean errors by pass marks that we fixed beforehand. Its measurements are mostly of small molecules, and its desorptions mostly of weakly bound ones, near 200 K. The 55 free-energy barriers to desorption from metals were 22% off, mostly too high, which passes, but is no better than guessing one value for all (rev-vdW-DF2 was 30% off, mostly too low, and misses). Without Au and Ag r²SCAN+rVV10's error is 32%, which would miss. The 31 on bare oxides and graphite were 18% off, which passes (rev-vdW-DF2 was 29% off, and misses). The 20 prefactors of desorption were 1.5 decades off, mostly too high, which only just passes, but is no better than guessing one value for all. The 16 free-energy barriers to a first reaction on metals were 26% off, mostly too low, which misses (rev-vdW-DF2 was 26% off, mostly too low, and misses). The 14 free-energy barriers to a layer's decomposition on metals were 51% off, mostly too high, which misses, and is no better than guessing one value for all (rev-vdW-DF2 was 50% off, and misses). The worst was four times too high, in a perfect layer that left its fragments no free site, and 3 more layers gave no value. The 10 chances that a precursor reacts at a collision were 4.2 decades off, too high in 8, which misses, and is no better than guessing one value for all (rev-vdW-DF2 was 4.0 decades off, too high in 8, and misses). About half of those references are our estimates from the dose that saturates a face, whereas the calculation is for its best site. The 12 chances that H₂ or CH₄ reacts at a collision with a metal were 1.6 decades off, too high in 12, which passes (rev-vdW-DF2 was 1.0 decades off, too high in 10, and passes). The 43 full layers' densities were 27% off, which misses. On metals the outcome was right for 42 of 43 molecules that react on heating, and 18 of 27 that leave whole, which misses. Another 5 of its slowest cases hadn't ended. No rate was checked for a precursor of Mo, Ru or Hf, on a native oxide, or for any precursor on a layer. These are calculated steps on ideal slabs, and no forecast of whether or where a film grows, even where the methods agree. A rule that we built on such steps called 22 of 50 published cases of selective deposition rightly (44%), where always saying “no selectivity” gets 25."}, {"for": ["bare Cu(111)", "bare Mo(110)", "bare Ru(0001)", "bare TiN(100)", "bare W(110)"], "about": "Plane-wave PAW DFT on slabs in the DFT code, with no zero-point terms. Learned potentials proposed the packings, r²SCAN+rVV10 relaxed them, and any other method is a single point on those. Each energy is that of its own equation, and the full layer is by our own criterion. A lower packing may exist. This method's transition states missed our check against measurements: r²SCAN+rVV10 put 18 of 19, mostly of small molecules on silicon and metals, lower against the gas than experiments do, and was off by 0.38 eV on average (76% of their mean size, or 3.7 decades in a rate at 250 °C), and rev-vdW-DF2 by 0.30 eV (59%). A second check judged r²SCAN+rVV10's mean errors by pass marks that we fixed beforehand. Its measurements are mostly of small molecules, and its desorptions mostly of weakly bound ones, near 200 K. The 55 free-energy barriers to desorption from metals were 22% off, mostly too high, which passes, but is no better than guessing one value for all (rev-vdW-DF2 was 30% off, mostly too low, and misses). Without Au and Ag r²SCAN+rVV10's error is 32%, which would miss. The 31 on bare oxides and graphite were 18% off, which passes (rev-vdW-DF2 was 29% off, and misses). The 20 prefactors of desorption were 1.5 decades off, mostly too high, which only just passes, but is no better than guessing one value for all. The 16 free-energy barriers to a first reaction on metals were 26% off, mostly too low, which misses (rev-vdW-DF2 was 26% off, mostly too low, and misses). The 14 free-energy barriers to a layer's decomposition on metals were 51% off, mostly too high, which misses, and is no better than guessing one value for all (rev-vdW-DF2 was 50% off, and misses). The worst was four times too high, in a perfect layer that left its fragments no free site, and 3 more layers gave no value. The 10 chances that a precursor reacts at a collision were 4.2 decades off, too high in 8, which misses, and is no better than guessing one value for all (rev-vdW-DF2 was 4.0 decades off, too high in 8, and misses). About half of those references are our estimates from the dose that saturates a face, whereas the calculation is for its best site. The 12 chances that H₂ or CH₄ reacts at a collision with a metal were 1.6 decades off, too high in 12, which passes (rev-vdW-DF2 was 1.0 decades off, too high in 10, and passes). The 43 full layers' densities were 27% off, which misses. On metals the outcome was right for 42 of 43 molecules that react on heating, and 18 of 27 that leave whole, which misses. Another 5 of its slowest cases hadn't ended. No rate was checked for a precursor of Mo, Ru or Hf, on a native oxide, or for any precursor on a layer. The agreement is also counted without RPBE, for lack of a dispersion term. These are calculated steps on ideal slabs, and no forecast of whether or where a film grows, even where the methods agree. A rule that we built on such steps called 22 of 50 published cases of selective deposition rightly (44%), where always saying “no selectivity” gets 25."}], "members": [{"member": "amorphous Al₂O₃ with 7.2 OH per nm²", "note": "Si(nBu)(OH)₃ + H* → SiC₄H₁₁O₂* + H₂O, up to 3.6 per nm². Its own record lists a doubt.", "r²SCAN+rVV10": -1.17, "rev-vdW-DF2": -1.04, "optB88-vdW": -1.28, "HSE06-D3(BJ)": -1.26, "ωB97M-V": -1.25}, {"member": "amorphous HfO₂ with 6.7 OH per nm²", "note": "Si(nBu)(OH)₃ + OH* → SiC₄H₁₁O₃* + H₂O, up to 4.2 per nm². Its own record lists a doubt.", "r²SCAN+rVV10": -1.14, "rev-vdW-DF2": -0.95, "optB88-vdW": -1.18, "HSE06-D3(BJ)": -1.25, "ωB97M-V": -1.19}, {"member": "amorphous SiO₂ with 4.1 OH per nm²", "note": "Si(nBu)(OH)₃ + H* → SiC₄H₁₁O₂* + H₂O, up to 2.8 per nm².", "r²SCAN+rVV10": -0.83, "rev-vdW-DF2": -0.76, "optB88-vdW": -1.0, "HSE06-D3(BJ)": -0.91, "ωB97M-V": -0.89}, {"member": "amorphous Si₃N₄ with 4.3 NH₂ and 4.3 NH per nm²", "note": "Si(nBu)(OH)₃ + NH₂* → SiC₄H₁₁O₃* + NH₃, up to 3.4 per nm².", "r²SCAN+rVV10": -1.54, "rev-vdW-DF2": -1.45, "optB88-vdW": -1.68, "HSE06-D3(BJ)": -1.61, "ωB97M-V": -1.57}, {"member": "bare Cu(111)", "note": "Si(nBu)(OH)₃ → SiC₄H₁₁O₃* + ½ H₂ (scission of its O–H bond), up to 5.4 per nm².", "r²SCAN+rVV10": -1.47, "rev-vdW-DF2": -1.1, "optB88-vdW": -1.37, "RPBE": 0.92}, {"member": "bare Mo(110)", "note": "Si(nBu)(OH)₃ → SiC₄H₁₁O₃* + ½ H₂ (scission of its O–H bond), up to 5.2 per nm². Its own record lists a doubt.", "r²SCAN+rVV10": -2.66, "rev-vdW-DF2": -2.39, "optB88-vdW": -2.64, "RPBE": -0.33}, {"member": "bare Ru(0001)", "note": "Si(nBu)(OH)₃ → SiC₄H₁₁O₃* + ½ H₂ (scission of its O–H bond), up to 5.1 per nm².", "r²SCAN+rVV10": -2.27, "rev-vdW-DF2": -1.89, "optB88-vdW": -2.1, "RPBE": 0.31}, {"member": "bare TiN(100)", "note": "Si(nBu)(OH)₃ → SiC₄H₁₁O₃* + ½ H₂ (scission of its O–H bond at the face's N), up to 5.6 per nm². Its own record lists a doubt.", "r²SCAN+rVV10": -3.11, "rev-vdW-DF2": -2.69, "optB88-vdW": -3.03, "RPBE": -0.5}, {"member": "bare W(110)", "note": "Si(nBu)(OH)₃ → SiC₄H₁₁O₃* + ½ H₂ (scission of its O–H bond), up to 5.4 per nm². Its own record lists a doubt.", "r²SCAN+rVV10": -2.71, "rev-vdW-DF2": -2.4, "optB88-vdW": -2.64, "RPBE": -0.2}, {"member": "methylated amorphous SiO₂ (a model of SiOCH), with 2.8 Si–CH₃ and 1.4 OH per nm²", "note": "Si(nBu)(OH)₃ → SiC₄H₁₁O₃* + H*, up to 2.8 per nm². Each opens a bond of the face's.", "r²SCAN+rVV10": -1.66, "rev-vdW-DF2": -1.55, "optB88-vdW": -1.84, "HSE06-D3(BJ)": -1.7, "ωB97M-V": -1.65}], "agreement": {"margin": 0.03, "all methods but RPBE": {"on_each_member's_sign": {"agree": 10, "disagree": 0}, "on_each_pair's_order": {"agree": 43, "disagree": 0, "too_close_to_tell": 2}}, "all methods": {"on_each_member's_sign": {"agree": 8, "disagree": 2}, "on_each_pair's_order": {"agree": 43, "disagree": 1, "too_close_to_tell": 1}}, "rev-vdW-DF2 against r²SCAN+rVV10": {"on_each_member's_sign": {"agree": 10, "disagree": 0}, "on_each_pair's_order": {"agree": 43, "disagree": 0, "too_close_to_tell": 2}, "mean_difference": 0.234, "mean_absolute_difference_as_percent_of_the_mean_size": 12.6, "mean_absolute_difference_in_changes_between_members_as_percent_of_their_mean_size": 17.1}, "optB88-vdW against r²SCAN+rVV10": {"on_each_member's_sign": {"agree": 10, "disagree": 0}, "on_each_pair's_order": {"agree": 43, "disagree": 0, "too_close_to_tell": 2}, "mean_difference": -0.02, "mean_absolute_difference_as_percent_of_the_mean_size": 5.8, "mean_absolute_difference_in_changes_between_members_as_percent_of_their_mean_size": 16.2}, "HSE06-D3(BJ) against r²SCAN+rVV10": {"on_each_member's_sign": {"agree": 5, "disagree": 0}, "on_each_pair's_order": {"agree": 9, "disagree": 0, "too_close_to_tell": 1}, "mean_difference": -0.078, "mean_absolute_difference_as_percent_of_the_mean_size": 6.2, "mean_absolute_difference_in_changes_between_members_as_percent_of_their_mean_size": 7.8}, "ωB97M-V against r²SCAN+rVV10": {"on_each_member's_sign": {"agree": 5, "disagree": 0}, "on_each_pair's_order": {"agree": 9, "disagree": 0, "too_close_to_tell": 1}, "mean_difference": -0.042, "mean_absolute_difference_as_percent_of_the_mean_size": 3.6, "mean_absolute_difference_in_changes_between_members_as_percent_of_their_mean_size": 10.2}, "RPBE against r²SCAN+rVV10": {"on_each_member's_sign": {"agree": 3, "disagree": 2}, "on_each_pair's_order": {"agree": 9, "disagree": 1}, "mean_difference": 2.48, "mean_absolute_difference_as_percent_of_the_mean_size": 101.6, "mean_absolute_difference_in_changes_between_members_as_percent_of_their_mean_size": 20.2}}}]}